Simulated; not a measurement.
{"formula": "RbCrH2F6", "space_group": "C2/c", "property": "band gap", "method": {"name": "HSE06, without phonons or spin–orbit coupling", "program": "dft", "known_error": "In our tests on 44 magnetic insulators of 3d metals, HSE06 missed the measured gap, mostly an edge of absorption, by 0.7 eV on average, and was usually too wide."}, "notes": ["The least direct gap is taken within one spin.", "HSE06's band edges were sought on its k-mesh, at points where the ground state's bands lie at or near their edges, and where its own levels pointed to a narrower gap. So a place that symmetry doesn't fix is usually taken from those bands, and is only rough.", "Excitations within a partly filled d shell can absorb light far below this gap.", "Coordinates of k are in the reciprocal axes of the conventional cell.", "The remaining notes are on the crystal's structure and ground state.", "r²SCAN+U+rVV10 can choose the wrong magnetic order, or give one to a crystal that really has none."], "caution": "The crystal's structure or ground state is in some doubt; see the notes after the results.", "values": {"band_gap_eV": 5.38, "gap_type": "indirect", "valence_top_at": "Γ", "conduction_bottom_at": "near k = (0.53, 0, 0.14)", "least_direct_gap_eV": 5.41, "least_direct_gap_at": "zone-boundary point k = (0.5, 0.5, 0)", "sizes_of_the_largest_moments_within_atomic_spheres_μB": {"Cr": 2.4}}, "structure": {"cell": {"a": 9.742, "b": 10.057, "c": 5.439, "beta": 101.01}, "sites": [["Rb", "4e", 0, 0.1531, 0.25], ["Cr", "4e", 0, 0.5681, 0.25], ["H", "8f", 0.1482, 0.1738, 0.8091], ["F", "8f", 0.0991, 0.4306, 0.4709], ["F", "8f", 0.1206, 0.3018, 0.9161], ["F", "8f", 0.1477, 0.0875, 0.7296]], "relaxed_in": "r²SCAN+U+rVV10 (U = 1 eV on Cr)", "starting_structure": "a calculated one from the Alexandria database"}, "ground_state": {"method": "r²SCAN+U+rVV10", "program": "dft", "energy_above_hull_meV_per_atom": 45, "band_gap_eV": 3.58, "magnetic_order": "ferromagnetic", "kind_of_order_is_decided_in_this_method": false}, "notes_on_the_results": {"notes": ["Both edges belong to the majority spin.", "The remaining notes are on the crystal's structure and ground state.", "The magnetic order is undecided, since the lowest states are too close to rank with confidence."]}, "run_times": {"this_property": ["HSE06 single point with band energies (20 atoms, 24 k-points, bands at 4 k-points, spin-polarised): 25 s on 16 vCPUs (AMD EPYC)."]}}